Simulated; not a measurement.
{"formula": "Zn3GeF8", "space_group": "Cm", "property": "Bader charges", "method": {"name": "r²SCAN, with Bader's analysis of the density", "program": "our DFT code", "known_error": "In our tests on over 100 crystals, our DFT code's and VASP's mean charges of an element differed by 0.01 e in the median, and by about 0.3 e at most, in perchlorates, where our DFT code's match a calculation with all the electrons."}, "notes": ["A Bader charge is not an oxidation state: in a salt it's usually smaller, and in an alloy it also counts how the atoms share the space.", "Our own script averages the atoms' charges, and gives any maximum of the density on a bond between two like atoms of a non-metal or metalloid to those atoms.", "The remaining notes are on the crystal's structure and ground state.", "The gap of a halide in r²SCAN is typically 25 to 35% too narrow, by our tests."], "structure": {"cell": {"a": 11.859, "b": 4.043, "c": 8.553, "beta": 116.78}, "sites": [["Zn", "2a", 0, 0, 0], ["Zn", "2a", 0.0907, 0, 0.4676], ["Zn", "2a", 0.2743, 0, 0.9261], ["Ge", "2a", 0.3608, 0, 0.4214], ["F", "2a", 0.0947, 0, 0.87], ["F", "2a", 0.1039, 0, 0.2546], ["F", "2a", 0.2372, 0, 0.6773], ["F", "2a", 0.3198, 0, 0.1887], ["F", "2a", 0.4666, 0, 0.9897], ["F", "2a", 0.5437, 0, 0.4758], ["F", "2a", 0.8172, 0, 0.9472], ["F", "2a", 0.9073, 0, 0.4063]], "relaxed_in": "r²SCAN", "starting_structure": "a calculated one from the Alexandria database"}, "values": {"mean_charges_e": {"Zn": 1.52, "Ge": 1.55, "F": -0.76}, "mean_basin_volumes_Å3": {"Zn": 9.9, "Ge": 18.9, "F": 15.6}}, "ground_state": {"method": "r²SCAN", "program": "our DFT code", "energy_above_hull_meV_per_atom": 109, "magnetic_order": "none"}, "notes_on_the_results": {"notes": ["The basins leave out 5% of the cell, where the density is under 0.001 electrons per bohr³."]}, "run_times": {"this_property": ["Our DFT code, r²SCAN single point with Bader charges (12 atoms, 240 k-points): 31 s on 4 vCPUs (AMD EPYC)."]}}